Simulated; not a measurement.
{"molecule": "FeCpMe(CO)2", "what": "How dicarbonyl(cyclopentadienyl)(methyl)iron ionises, takes up an electron and breaks into ions, in the gas", "formula": "C8H8FeO2", "ligands": {"Cp": "cyclopentadienyl", "Me": "methyl", "CO": "carbonyl"}, "about": "Each species is calculated as one molecule in vacuum, in its lowest form found. Molecules are chosen to fill series, and some have never been made.", "series": ["The ions of MCpMe(CO)2, in the gas", "The ions of FeCp(CO)2X, in the gas", "Ions by the loss of Cp from MCpMe(CO)2, in the gas", "Ions by the loss of Cp from FeCp(CO)2X, in the gas", "Ions by the loss of Me from MCpMe(CO)2, in the gas", "Ions by the loss of X from FeCp(CO)2X, in the gas", "Ions by the loss of CO from MCpMe(CO)2, in the gas", "Ions by the loss of CO from FeCp(CO)2X, in the gas"], "method": {"program": "PySCF 2.15.1, with density fitting. Our own code converges most of its orbitals, by direct minimisation, moves the atoms, and does some of its sums in a faster order.", "structures": "Relaxed in ωB97X-D3(BJ) and def2-TZVP (def2-SVP on C and H past 12 atoms), with core potentials beyond Kr, and with diffuse s and p functions for an anion. Differences of its forces gave the harmonic vibrations. Hirshfeld's charges and spins rest on spherical, spin-restricted Hartree–Fock atoms in their ground configurations, with fractional fillings.", "search": "A neutral's shapes, conformers and spins were searched with the learned potential OrbMol-v2, and then with DFT. Each ion was relaxed in its likely spins, first in def2-SVP, from the neutral's structure, from forms that the potential proposed and, with up to 8 atoms, from stretched and bent ones. It's the lowest form that any start reached, even if its bonds changed. Other isomers weren't searched for, and may lie lower.", "energies": "Differences of single points on those structures, with all electrons and scalar relativity (X2C), in x2c-TZVPPall with diffuse s, p and d functions (on H, x2c-TZVPall with a diffuse s). Each electronic state is the lowest found in ωB97X-D3(BJ), and the other methods start from it. Open shells are unrestricted, and so is a singlet where that was found to lower it. The main method is ωB97M-V, whose VV10 term is added after convergence, and B2GP-PLYP is a double hybrid. Each species has the spin that is lowest in ωB97M-V, unless all three other functionals put another lower. PBE0, and r²SCAN more so, tend to spread a hole or an extra electron too widely, which makes such ions too stable. An anion counts only if it holds its electron, in ωB97M-V and at its own structure, since the energy of one that doesn't depends on the basis.", "shared_terms": "Every method's value includes the same spin–orbit shift, from two-component X2C with Boettger's screening, in a split-valence basis, with 30% exact and 70% non-collinear Slater exchange, whose spin part is scaled where a transition metal's spin would otherwise change. In tests that scaling itself lowered a state by up to 0.14 eV (2% of an ionisation energy), and which states had it isn't recorded. The shift can also miss much of a degenerate level's lowering, which matters most in small radicals of heavy metals. Adiabatic values and thresholds are for 0 K, with the same unscaled zero-point energies. Vertical ones have none. An affinity is positive where the anion lies below the neutral.", "neutrals_whose_search_was_refined_in_PBE0-D3(BJ)_in_dft": ["FeCpMe(CO)2", "FeMe(CO)2", "Cp", "FeCp(CO)2", "CH3", "FeCpMe(CO)", "CO"]}, "checks_against_measurements": ["On 24 measured vertical ionisation energies of transition metals' compounds (d⁰ and d¹⁰ halides and oxides, metallocenes and two carbonyls), ωB97M-V is off by a mean of 0.22 eV (2.3%), which passes the limit of 5% that was set beforehand, as do its trends. It had no case like this one, so this counts as unchecked.", "On 23 measured adiabatic ionisation energies of transition metals' compounds (small oxides, carbonyls, Cp compounds and three monofluorides), ωB97M-V is off by a mean of 0.22 eV (2.9%), which passes the limit of 5% that was set beforehand, as do its trends. It had no case like this one, so this counts as unchecked.", "On 36 measured adiabatic electron affinities of transition metals' compounds (mostly oxides and carbonyls, with only two halides), ωB97M-V is off by a mean of 0.20 eV (9.8%), which passes the limit of 12% that was set beforehand, as do its trends. It had no case like this one, so this counts as unchecked.", "On 14 measured vertical detachment energies (two thirds of them of metal halides' closed-shell anions), ωB97M-V is off by a mean of 0.13 eV (2.7%), but that is too few to judge. It gave no value for 1 more. Its mean signed error is -2.0%, and its largest is 0.22 eV. Its differences between related molecules are 17% off, and 5 of the 5 that are clearly not zero have the right sign. The other methods' mean errors are PBE0-D3(BJ) 11.1% on 14, r²SCAN-D4 15.0% on 14, B2GP-PLYP-D3(BJ) 5.4% on 14, CCSD(T) 1.2% on 14.", "On 16 measured thresholds of dissociative ionisation (of halomethanes, three hydrides and three carbonyls), ωB97M-V is off by a mean of 0.25 eV (2.1%), which passes the limit of 3% that was set beforehand, as do its trends. It had no case like this one, so this counts as unchecked.", "Vertical affinities and the other thresholds have no check of their own."], "check_of_the_search": "120 of these molecules, of up to 25 atoms, were drawn at random and calculated again from other starts, with twice the search. Of 63 main-group ones, 59 kept their ionisation energies and adiabatic affinity within 0.05 eV (about 0.5% of an ionisation energy), and in 1 a value changed by over 0.2 eV or only one search found the ion. Of 57 with a transition metal, 54 kept their ionisation energies and adiabatic affinity within 0.05 eV (about 0.5% of an ionisation energy), and in none a value changed by over 0.2 eV or only one search found the ion.", "check_in_a_second_code": "Psi4 1.11 repeated ωB97M-V's single points for 56 small molecules drawn at random, from its own first guess and with no search for the electronic state. Of 99 adiabatic ionisation energies and affinities, 88 agree within 0.02 eV (about 0.2% of an ionisation energy, or 1% of an affinity), and 9 differ by over 0.1 eV. In 8 of those Psi4's total energies are the higher, as they would be if it stopped in a higher state. The median difference is 0.3 meV. ", "doubts": ["Some of these results are doubtful; see the notes after them."], "ionisation": {"vertical_ionisation_energy": {"eV": {"ωB97M-V": 7.57, "PBE0-D3(BJ)": 7.52, "r²SCAN-D4": 7.69, "B2GP-PLYP-D3(BJ)": 7.95}, "agreement": "They agree on its sign, and span 0.43 eV (6% of ωB97M-V's).", "of_which_eV": {"spin–orbit": 0.0}}, "adiabatic_ionisation_energy": {"eV": {"ωB97M-V": 7.23, "PBE0-D3(BJ)": 7.28, "r²SCAN-D4": 7.52, "B2GP-PLYP-D3(BJ)": 7.91}, "agreement": "They agree on its sign, and span 0.68 eV (9% of ωB97M-V's).", "of_which_eV": {"zero-point": -0.03, "spin–orbit": 0.0}}, "the_ion's_relaxation_from_the_neutral's_structure_in_ωB97M-V_eV": -0.31, "the_orbital_that_is_emptied_in_ωB97M-V": {"percent_on": {"Fe 3d": 82, "C 2p": 11}, "rms_radius_Å": 1.2, "without_that_electron_it_is_a": "doublet"}}, "attachment": {"adiabatic_electron_affinity": {"eV": {"ωB97M-V": 0.22, "PBE0-D3(BJ)": 0.32, "r²SCAN-D4": 0.43, "B2GP-PLYP-D3(BJ)": -0.44}, "agreement": "They disagree on its sign, and span 0.87 eV (395% of ωB97M-V's).", "of_which_eV": {"zero-point": 0.18, "spin–orbit": 0.0}}, "anion's_vertical_detachment_energy": {"eV": {"ωB97M-V": 0.79, "PBE0-D3(BJ)": 0.93, "r²SCAN-D4": 0.95, "B2GP-PLYP-D3(BJ)": 0.54}, "agreement": "They agree on its sign, and span 0.41 eV (52% of ωB97M-V's).", "of_which_eV": {"spin–orbit": 0.0}}, "the_extra_electron's_orbital_in_the_relaxed_anion_in_ωB97M-V": {"percent_on": {"Fe 3d": 55, "C 2p": 25, "C 2s": 11, "O 2p": 5, "beyond the free atoms' filled and partly filled shells": 4}, "rms_radius_Å": 1.7, "without_that_electron_it_is_a": "singlet"}, "notes": ["At the neutral's structure, FeCpMe(CO)2⁻ isn't bound in these calculations, so no vertical affinity is given.", "With its dipole of 2.5 D in ωB97M-V, the neutral may hold an electron very weakly at its own structure, farther out than these bases reach."]}, "breaking": {"a_threshold_is": "The least energy that an electron has to bring, for two parts at rest in their lowest forms. An ion can appear later than that, since no barrier or rate of breaking is calculated, and attachment happens only at the molecule's resonances, which aren't calculated either. A negative threshold means that the step gives out energy. To break a bond into neutrals or an ion pair, an electron usually has to excite the molecule first, which can take several eV more than the energy given. Only the breaks that are listed were calculated, and another, such as one within a ligand or the loss of H2 or HX, may need less.", "breaks": [{"parts": [{"species": "FeMe(CO)2", "name": "dicarbonyl(methyl)iron", "spins": {"FeMe(CO)2": "quartet", "FeMe(CO)2⁺": "quintet", "FeMe(CO)2⁻": "triplet"}, "in_ωB97M-V_eV": {"adiabatic ionisation energy": 6.99, "adiabatic electron affinity": 1.43}}, {"species": "Cp", "name": "cyclopentadienyl radical", "spins": {"Cp": "doublet", "Cp⁺": "triplet", "Cp⁻": "singlet"}, "in_ωB97M-V_eV": {"adiabatic ionisation energy": 8.32, "adiabatic electron affinity": 1.78}}], "thresholds": [{"bond dissociation energy at 0 K": "FeCpMe(CO)2 → FeMe(CO)2 + Cp", "eV": {"ωB97M-V": 3.44, "PBE0-D3(BJ)": 3.33, "r²SCAN-D4": 3.97, "B2GP-PLYP-D3(BJ)": 4.75}, "agreement": "They agree on its sign, and span 1.42 eV (41% of ωB97M-V's).", "of_which_eV": {"zero-point": -0.37, "spin–orbit": 0.0}}, {"dissociative ionisation": "e⁻ + FeCpMe(CO)2 → FeMe(CO)2⁺ + Cp + 2 e⁻", "eV": {"ωB97M-V": 10.43, "PBE0-D3(BJ)": 10.55, "r²SCAN-D4": 11.59, "B2GP-PLYP-D3(BJ)": 11.79}, "agreement": "They agree on its sign, and span 1.36 eV (13% of ωB97M-V's).", "of_which_eV": {"zero-point": -0.37, "spin–orbit": 0.0}, "dissociation_energy_of_FeCpMe(CO)2⁺_into_these_in_ωB97M-V_eV": 3.2}, {"dissociative ionisation": "e⁻ + FeCpMe(CO)2 → FeMe(CO)2 + Cp⁺ + 2 e⁻", "eV": {"ωB97M-V": 11.75, "PBE0-D3(BJ)": 11.58, "r²SCAN-D4": 12.17, "B2GP-PLYP-D3(BJ)": 12.93}, "agreement": "They agree on its sign, and span 1.35 eV (11% of ωB97M-V's).", "of_which_eV": {"zero-point": -0.29, "spin–orbit": 0.0}, "dissociation_energy_of_FeCpMe(CO)2⁺_into_these_in_ωB97M-V_eV": 4.53}, {"dissociative attachment": "e⁻ + FeCpMe(CO)2 → FeMe(CO)2⁻ + Cp", "eV": {"ωB97M-V": 2.01, "PBE0-D3(BJ)": 1.71, "r²SCAN-D4": 1.95, "B2GP-PLYP-D3(BJ)": 3.21}, "agreement": "They agree on its sign, and span 1.50 eV (75% of ωB97M-V's).", "of_which_eV": {"zero-point": -0.38, "spin–orbit": 0.0}, "dissociation_energy_of_FeCpMe(CO)2⁻_into_these_in_ωB97M-V_eV": 2.23}, {"dissociative attachment": "e⁻ + FeCpMe(CO)2 → FeMe(CO)2 + Cp⁻", "eV": {"ωB97M-V": 1.65, "PBE0-D3(BJ)": 1.6, "r²SCAN-D4": 2.28, "B2GP-PLYP-D3(BJ)": 2.91}, "agreement": "They agree on its sign, and span 1.31 eV (79% of ωB97M-V's).", "of_which_eV": {"zero-point": -0.36, "spin–orbit": 0.0}, "dissociation_energy_of_FeCpMe(CO)2⁻_into_these_in_ωB97M-V_eV": 1.88}, {"ion pair": "e⁻ + FeCpMe(CO)2 → FeMe(CO)2⁺ + Cp⁻ + e⁻", "eV": {"ωB97M-V": 8.65, "PBE0-D3(BJ)": 8.82, "r²SCAN-D4": 9.9, "B2GP-PLYP-D3(BJ)": 9.95}, "agreement": "They agree on its sign, and span 1.30 eV (15% of ωB97M-V's).", "of_which_eV": {"zero-point": -0.37, "spin–orbit": 0.0}}]}, {"parts": [{"species": "FeCp(CO)2", "name": "dicarbonyl(cyclopentadienyl)iron", "spins": {"FeCp(CO)2": "doublet", "FeCp(CO)2⁺": "triplet", "FeCp(CO)2⁻": "singlet"}, "in_ωB97M-V_eV": {"adiabatic ionisation energy": 6.82, "adiabatic electron affinity": 1.02}}, {"species": "CH3", "name": "methyl radical", "spins": {"CH3": "doublet", "CH3⁺": "singlet", "CH3⁻": "singlet"}, "in_ωB97M-V_eV": {"adiabatic ionisation energy": 9.74, "adiabatic electron affinity": 0.05}}], "thresholds": [{"bond dissociation energy at 0 K": "FeCpMe(CO)2 → FeCp(CO)2 + CH3", "eV": {"ωB97M-V": 1.82, "PBE0-D3(BJ)": 1.68, "r²SCAN-D4": 1.74, "B2GP-PLYP-D3(BJ)": 2.09}, "agreement": "They agree on its sign, and span 0.41 eV (23% of ωB97M-V's).", "of_which_eV": {"zero-point": -0.23, "spin–orbit": 0.0}}, {"dissociative ionisation": "e⁻ + FeCpMe(CO)2 → FeCp(CO)2⁺ + CH3 + 2 e⁻", "eV": {"ωB97M-V": 8.64, "PBE0-D3(BJ)": 8.69, "r²SCAN-D4": 9.15, "B2GP-PLYP-D3(BJ)": 9.6}, "agreement": "They agree on its sign, and span 0.96 eV (11% of ωB97M-V's).", "of_which_eV": {"zero-point": -0.25, "spin–orbit": 0.0}, "dissociation_energy_of_FeCpMe(CO)2⁺_into_these_in_ωB97M-V_eV": 1.41}, {"dissociative ionisation": "e⁻ + FeCpMe(CO)2 → FeCp(CO)2 + CH3⁺ + 2 e⁻", "eV": {"ωB97M-V": 11.55, "PBE0-D3(BJ)": 11.68, "r²SCAN-D4": 11.89, "B2GP-PLYP-D3(BJ)": 11.86}, "agreement": "They agree on its sign, and span 0.34 eV (3% of ωB97M-V's).", "of_which_eV": {"zero-point": -0.19, "spin–orbit": 0.0}, "dissociation_energy_of_FeCpMe(CO)2⁺_into_these_in_ωB97M-V_eV": 4.32}, {"dissociative attachment": "e⁻ + FeCpMe(CO)2 → FeCp(CO)2⁻ + CH3", "eV": {"ωB97M-V": 0.79, "PBE0-D3(BJ)": 0.56, "r²SCAN-D4": 0.34, "B2GP-PLYP-D3(BJ)": -0.64}, "agreement": "They disagree on its sign, and span 1.43 eV (181% of ωB97M-V's).", "of_which_eV": {"zero-point": -0.27, "spin–orbit": 0.0}, "dissociation_energy_of_FeCpMe(CO)2⁻_into_these_in_ωB97M-V_eV": 1.02}, {"dissociative attachment": "e⁻ + FeCpMe(CO)2 → FeCp(CO)2 + CH3⁻", "eV": {"ωB97M-V": 1.76, "PBE0-D3(BJ)": 1.76, "r²SCAN-D4": 1.87, "B2GP-PLYP-D3(BJ)": 2.14}, "agreement": "They agree on its sign, and span 0.38 eV (22% of ωB97M-V's).", "of_which_eV": {"zero-point": -0.26, "spin–orbit": 0.0}, "dissociation_energy_of_FeCpMe(CO)2⁻_into_these_in_ωB97M-V_eV": 1.99}, {"ion pair": "e⁻ + FeCpMe(CO)2 → FeCp(CO)2⁺ + CH3⁻ + e⁻", "eV": {"ωB97M-V": 8.58, "PBE0-D3(BJ)": 8.76, "r²SCAN-D4": 9.28, "B2GP-PLYP-D3(BJ)": 9.65}, "agreement": "They agree on its sign, and span 1.07 eV (12% of ωB97M-V's).", "of_which_eV": {"zero-point": -0.28, "spin–orbit": 0.0}}]}, {"parts": [{"species": "FeCpMe(CO)", "name": "carbonyl(cyclopentadienyl)(methyl)iron", "spins": {"FeCpMe(CO)": "triplet", "FeCpMe(CO)⁺": "quartet", "FeCpMe(CO)⁻": "doublet"}, "in_ωB97M-V_eV": {"adiabatic ionisation energy": 7.16, "adiabatic electron affinity": 0.95}}, {"species": "CO", "name": "carbon monoxide", "spins": {"CO": "singlet", "CO⁺": "doublet"}, "in_ωB97M-V_eV": {"adiabatic ionisation energy": 14.21}, "notes": ["No form of CO⁻ was found that holds its electron and lies less than 1 eV above CO, in ωB97X-D3(BJ) and without zero-point energy."]}], "thresholds": [{"bond dissociation energy at 0 K": "FeCpMe(CO)2 → FeCpMe(CO) + CO", "eV": {"ωB97M-V": 1.1, "PBE0-D3(BJ)": 1.3, "r²SCAN-D4": 1.84, "B2GP-PLYP-D3(BJ)": 2.14}, "agreement": "They agree on its sign, and span 1.04 eV (95% of ωB97M-V's).", "of_which_eV": {"zero-point": -0.19, "spin–orbit": 0.0}}, {"dissociative ionisation": "e⁻ + FeCpMe(CO)2 → FeCpMe(CO)⁺ + CO + 2 e⁻", "eV": {"ωB97M-V": 8.26, "PBE0-D3(BJ)": 8.37, "r²SCAN-D4": 9.08, "B2GP-PLYP-D3(BJ)": 9.64}, "agreement": "They agree on its sign, and span 1.38 eV (17% of ωB97M-V's).", "of_which_eV": {"zero-point": -0.22, "spin–orbit": 0.0}, "dissociation_energy_of_FeCpMe(CO)2⁺_into_these_in_ωB97M-V_eV": 1.03}, {"dissociative ionisation": "e⁻ + FeCpMe(CO)2 → FeCpMe(CO) + CO⁺ + 2 e⁻", "eV": {"ωB97M-V": 15.31, "PBE0-D3(BJ)": 15.27, "r²SCAN-D4": 15.68, "B2GP-PLYP-D3(BJ)": 16.17}, "agreement": "They agree on its sign, and span 0.90 eV (6% of ωB97M-V's).", "of_which_eV": {"zero-point": -0.18, "spin–orbit": 0.0}, "dissociation_energy_of_FeCpMe(CO)2⁺_into_these_in_ωB97M-V_eV": 8.08}, {"dissociative attachment": "e⁻ + FeCpMe(CO)2 → FeCpMe(CO)⁻ + CO", "eV": {"ωB97M-V": 0.14, "PBE0-D3(BJ)": 0.34, "r²SCAN-D4": 0.58, "B2GP-PLYP-D3(BJ)": 1.55}, "agreement": "They agree on its sign, and span 1.41 eV (1007% of ωB97M-V's).", "of_which_eV": {"zero-point": -0.25, "spin–orbit": 0.0}, "dissociation_energy_of_FeCpMe(CO)2⁻_into_these_in_ωB97M-V_eV": 0.37}, {"ion pair": "e⁻ + FeCpMe(CO)2 → FeCpMe(CO)⁻ + CO⁺ + e⁻", "eV": {"ωB97M-V": 14.36, "PBE0-D3(BJ)": 14.32, "r²SCAN-D4": 14.41, "B2GP-PLYP-D3(BJ)": 15.57}, "agreement": "They agree on its sign, and span 1.25 eV (9% of ωB97M-V's).", "of_which_eV": {"zero-point": -0.25, "spin–orbit": 0.0}}]}], "notes": ["In ωB97M-V the lowest dissociative ionisation here is e⁻ + FeCpMe(CO)2 → FeCpMe(CO)⁺ + CO + 2 e⁻, at 8.26 eV. Another is lower in B2GP-PLYP-D3(BJ).", "In ωB97M-V the lowest dissociative attachment here is e⁻ + FeCpMe(CO)2 → FeCpMe(CO)⁻ + CO, at 0.14 eV. Another is lower in r²SCAN-D4 and B2GP-PLYP-D3(BJ)."]}, "structures": [{"species": "FeCpMe(CO)2", "spin": "singlet", "in_ωB97X-D3(BJ)": {"parts": [{"part": "Fe", "count": 1, "Hirshfeld_charge_e": 0.04}, {"part": "Cp", "count": 1, "distances_Å": {"Fe–C": [2.096, 2.096, 2.102, 2.102, 2.107]}, "Hirshfeld_charge_e": 0.09}, {"part": "Me", "count": 1, "distances_Å": {"Fe–C": 2.024}, "Hirshfeld_charge_e": -0.14}, {"part": "CO", "count": 2, "distances_Å": {"Fe–C": 1.767}, "Hirshfeld_charge_e": 0.0}], "angles_degrees": {"C–Fe–C": [86, 95], "C–Fe–Cp": [122, 127]}, "zero_point_energy_eV": 3.838, "atoms_Å": "Fe 0.000 0.000 0.000; C 0.427 1.919 -0.744; C 0.504 1.928 0.667; C -0.780 1.542 1.186; C -1.641 1.318 0.081; C -0.905 1.526 -1.115; H 1.241 2.148 -1.431; H 1.388 2.167 1.258; H -1.048 1.452 2.238; H -2.675 0.982 0.140; H -1.286 1.422 -2.130; C -1.355 -1.502 0.073; H -1.950 -1.411 0.996; H -0.926 -2.517 0.055; H -2.038 -1.417 -0.787; C 0.859 -0.877 1.270; O 1.382 -1.445 2.114; C 0.736 -0.893 -1.335; O 1.178 -1.473 -2.217"}}, {"species": "FeCpMe(CO)2⁺", "spin": "doublet", "⟨S²⟩_in_ωB97M-V": 0.78, "spins_relaxed": ["doublet", "quartet"], "starts_relaxed": {"by the learned potential": 34, "by DFT": 3}, "in_ωB97X-D3(BJ)": {"parts": [{"part": "Fe", "count": 1, "Hirshfeld_charge_e": 0.17, "Hirshfeld_spin": 1.03}, {"part": "Cp", "count": 1, "distances_Å": {"Fe–C": [2.085, 2.085, 2.092, 2.162, 2.164]}, "Hirshfeld_charge_e": 0.44, "Hirshfeld_spin": -0.02}, {"part": "Me", "count": 1, "distances_Å": {"Fe–C": 1.987}, "Hirshfeld_charge_e": 0.0, "Hirshfeld_spin": 0.0}, {"part": "CO", "count": 1, "distances_Å": {"Fe–C": 1.892}, "Hirshfeld_charge_e": 0.2, "Hirshfeld_spin": 0.01}, {"part": "CO", "count": 1, "distances_Å": {"Fe–C": 1.854}, "Hirshfeld_charge_e": 0.18, "Hirshfeld_spin": -0.02}], "angles_degrees": {"C–Fe–C": [84, 90, 94], "C–Fe–Cp": [125, 126]}, "zero_point_energy_eV": 3.808, "atoms_Å": "Fe 0.000 0.000 0.000; C 0.516 1.941 -0.806; C 0.597 1.990 0.598; C -0.685 1.620 1.133; C -1.566 1.376 0.043; C -0.816 1.530 -1.158; H 1.328 2.147 -1.504; H 1.485 2.237 1.181; H -0.941 1.569 2.192; H -2.615 1.089 0.113; H -1.194 1.396 -2.173; C -1.316 -1.484 -0.118; H -1.836 -1.406 0.852; H -0.879 -2.486 -0.218; H -2.041 -1.308 -0.924; C 1.076 -0.875 1.287; O 1.696 -1.413 2.057; C 0.864 -0.916 -1.361; O 1.340 -1.502 -2.198"}}, {"species": "FeCpMe(CO)2⁻", "spin": "doublet", "⟨S²⟩_in_ωB97M-V": 0.78, "spins_relaxed": ["doublet", "quartet"], "electronic_energies_of_other_low_spins_over_this_one_eV": {"quartet": {"ωB97M-V": 0.2, "PBE0-D3(BJ)": 0.13, "r²SCAN-D4": 0.7, "B2GP-PLYP-D3(BJ)": 0.8}}, "starts_relaxed": {"by the learned potential": 52, "by DFT": 5}, "in_ωB97X-D3(BJ)": {"parts": [{"part": "Fe", "count": 1, "Hirshfeld_charge_e": 0.01, "Hirshfeld_spin": 0.83}, {"part": "Cp", "count": 1, "distances_Å": {"Fe–C": [2.243, 2.28, 2.288, 2.324, 2.35]}, "Hirshfeld_charge_e": -0.36, "Hirshfeld_spin": 0.12}, {"part": "Me", "count": 1, "distances_Å": {"Fe–C": 2.028}, "Hirshfeld_charge_e": -0.26, "Hirshfeld_spin": -0.04}, {"part": "CO", "count": 1, "distances_Å": {"Fe–C": 1.828}, "Hirshfeld_charge_e": -0.21, "Hirshfeld_spin": 0.13}, {"part": "CO", "count": 1, "distances_Å": {"Fe–C": 1.749}, "Hirshfeld_charge_e": -0.18, "Hirshfeld_spin": -0.04}], "angles_degrees": {"C–Fe–C": [88, 96], "C–Fe–Cp": [121, 126, 127]}, "zero_point_energy_eV": 3.659, "atoms_Å": "Fe 0.000 0.000 0.000; C 0.380 2.084 -0.737; C 0.423 2.180 0.685; C -0.854 1.840 1.187; C -1.688 1.531 0.069; C -0.955 1.751 -1.121; H 1.208 2.293 -1.416; H 1.309 2.406 1.280; H -1.132 1.752 2.238; H -2.725 1.197 0.125; H -1.311 1.586 -2.138; C -1.388 -1.473 0.123; H -1.974 -1.339 1.054; H -0.992 -2.506 0.139; H -2.096 -1.408 -0.727; C 0.919 -0.862 1.324; O 1.421 -1.734 1.911; C 0.733 -0.871 -1.328; O 1.212 -1.479 -2.198"}}], "notes_on_the_results": {"doubts": ["The double hybrid lies 1.21 eV outside the other functionals' range for e⁻ + FeCpMe(CO)2 → FeMe(CO)2⁻ + Cp (and over 0.6 eV for the adiabatic electron affinity and 6 more thresholds). Either side may be wrong, as where one determinant describes a species badly.", "In the reference determinant of B2GP-PLYP-D3(BJ), FeCpMe(CO)2⁺ is a mixture of spins (⟨S²⟩ is 0.96, against 0.75 for a pure doublet), which makes B2GP-PLYP-D3(BJ) less sure.", "In the reference determinant of B2GP-PLYP-D3(BJ), FeCpMe(CO)2⁻ is a mixture of spins (⟨S²⟩ is 1.20, against 0.75 for a pure doublet), which makes B2GP-PLYP-D3(BJ) less sure.", "The methods disagree on the spin of FeMe(CO)2: the doublet is lower in r²SCAN-D4 and B2GP-PLYP-D3(BJ), by up to 0.41 eV. The relaxed FeMe(CO)2 is taken as the quartet in every method.", "In the reference determinant of B2GP-PLYP-D3(BJ), FeMe(CO)2 is a mixture of spins (⟨S²⟩ is 4.14, against 3.75 for a pure quartet), which makes B2GP-PLYP-D3(BJ) less sure.", "The methods disagree on the spin of FeMe(CO)2⁺: the triplet is lower in r²SCAN-D4 and B2GP-PLYP-D3(BJ), by up to 0.22 eV. The relaxed FeMe(CO)2⁺ is taken as the quintet in every method.", "In ωB97M-V, FeMe(CO)2⁻ is a mixture of spins (⟨S²⟩ is 2.55, against 2.00 for a pure triplet), and no energy is corrected for that.", "In the reference determinant of B2GP-PLYP-D3(BJ), FeCp(CO)2 is a mixture of spins (⟨S²⟩ is 1.00, against 0.75 for a pure doublet), which makes B2GP-PLYP-D3(BJ) less sure.", "The methods disagree on the spin of FeCpMe(CO)⁺: the doublet is lower in B2GP-PLYP-D3(BJ), by up to 0.02 eV. The relaxed FeCpMe(CO)⁺ is taken as the quartet in every method.", "In the reference determinant of B2GP-PLYP-D3(BJ), FeCpMe(CO)⁺ is a mixture of spins (⟨S²⟩ is 4.19, against 3.75 for a pure quartet), which makes B2GP-PLYP-D3(BJ) less sure.", "In the reference determinant of B2GP-PLYP-D3(BJ), FeCpMe(CO)⁻ is a mixture of spins (⟨S²⟩ is 1.41, against 0.75 for a pure doublet), which makes B2GP-PLYP-D3(BJ) less sure.", "In the reference determinant of B2GP-PLYP-D3(BJ), FeCpMe(CO)2⁺ at the neutral's structure is a mixture of spins (⟨S²⟩ is 0.93, against 0.75 for a pure doublet), which makes B2GP-PLYP-D3(BJ) less sure."]}, "run_times": ["ωB97X-D3(BJ) relaxations of a neutral species, with its vibrations, and its single points in four functionals and with spin–orbit coupling, and its ions at that structure, its Hartree–Fock orbitals and its dipole in small fields, in PySCF (19 atoms): 892 s on 16 vCPUs (AMD EPYC).", "search over the ions' shapes, conformers and spins, with the learned potential OrbMol-v2, 6 runs (4 to 19 atoms): 24 to 271 s each on 4 vCPUs (AMD EPYC).", "ωB97X-D3(BJ) relaxations of a cation, with its vibrations, and its single points in four functionals and with spin–orbit coupling, in PySCF (19 atoms): 2,106 s on 16 vCPUs (AMD EPYC).", "ωB97X-D3(BJ) relaxations of an anion, with its vibrations, and its single points in four functionals and with spin–orbit coupling, in PySCF (19 atoms): 4,961 s on 16 vCPUs (Intel Xeon).", "ωB97X-D3(BJ) relaxations of a neutral species, with its vibrations, and its single points in four functionals and with spin–orbit coupling, and its ions at that structure, its Hartree–Fock orbitals and its dipole in small fields, in PySCF, 4 runs (2 to 10 atoms): 21 to 1,593 s each on 4 vCPUs (AMD EPYC).", "ωB97X-D3(BJ) relaxations of a cation, with its vibrations, and its single points in four functionals and with spin–orbit coupling, in PySCF, 4 runs (2 to 10 atoms): 17 to 1,911 s each on 4 vCPUs (AMD EPYC).", "ωB97X-D3(BJ) relaxations of an anion, with its vibrations, and its single points in four functionals and with spin–orbit coupling, in PySCF, 3 runs (4 to 10 atoms): 29 to 2,640 s each on 4 vCPUs (AMD EPYC).", "ωB97X-D3(BJ) relaxations of a neutral species, with its vibrations, and its single points in four functionals and with spin–orbit coupling, and its ions at that structure, its Hartree–Fock orbitals and its dipole in small fields, in PySCF, 2 runs (15 to 17 atoms): 1,801 to 2,605 s each on 8 vCPUs (AMD EPYC).", "ωB97X-D3(BJ) relaxations of a cation, with its vibrations, and its single points in four functionals and with spin–orbit coupling, in PySCF, 2 runs (15 to 17 atoms): 1,458 to 4,004 s each on 8 vCPUs (AMD EPYC).", "ωB97X-D3(BJ) relaxations of an anion, with its vibrations, and its single points in four functionals and with spin–orbit coupling, in PySCF, 2 runs (15 to 17 atoms): 1,897 to 2,740 s each on 8 vCPUs (AMD EPYC).", "ωB97X-D3(BJ) relaxations of an anion, in PySCF (2 atoms): 14 s on 4 vCPUs (AMD EPYC)."]}